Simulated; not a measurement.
{"formula": "C5H11CuNO7S", "space_group": "P2_1", "property": "refractive index and optical absorption", "method": {"name": "r²SCAN+rVV10 by independent particles, moved to HSE06's gap, without excitons, local fields, phonons or spin–orbit coupling", "program": "dft", "known_error": "We have no test on magnets, and in our tests on 54 other crystals with direct gaps over 1.2 eV, it missed the refractive index measured below the gap by 3% on average."}, "notes": ["The onsets share the error of HSE06's gap. In our tests on nine magnetic oxides of copper, HSE06's gap was always wider than the measured one, by 1.4 eV on average.", "The remaining notes are on the crystal's structure and ground state.", "r²SCAN binds monovalent Cu in oxides too weakly against divalent Cu and the metal, by about 0.1 eV for each Cu atom in our test against measurement. So it makes Cu₂O unstable against CuO and Cu, though the real one is stable.", "Without a U, the gap in r²SCAN+rVV10 of a compound with moments on an open d shell can be several times too narrow.", "r²SCAN+rVV10 can choose the wrong magnetic order, or give one to a crystal that really has none."], "caution": "Some of these results are doubtful; see the notes after them.", "structure": {"cell": {"a": 5.051, "b": 9.686, "c": 9.773, "beta": 103.14}, "sites": [["N", "2a", 0.1673, -0.0002, 0.2549], ["H", "2a", 0.0512, 0.9467, 0.0423], ["H", "2a", 0.3336, 0.6543, 0.2695], ["H", "2a", 0.2033, 0.3439, 0.2119], ["H", "2a", 0.1851, 0.105, 0.7632], ["H", "2a", 0.3359, 0.9458, 0.2434], ["H", "2a", 0.1944, 0.6393, 0.3974], ["H", "2a", 0.3531, 0.9603, 0.6299], ["H", "2a", 0.3925, 0.2254, 0.1322], ["H", "2a", 0.4159, 0.0199, 0.8637], ["H", "2a", 0.4664, 0.1338, 0.3644], ["H", "2a", 0.4718, 0.3739, 0.463], ["Cu", "2a", 0.0132, 0.891, 0.3932], ["C", "2a", 0.0331, 0.5029, 0.8806], ["C", "2a", 0.0916, 0.1887, 0.4141], ["C", "2a", 0.2217, 0.2361, 0.1826], ["C", "2a", 0.2529, 0.1391, 0.3087], ["C", "2a", 0.3034, 0.4398, 0.8712], ["O", "2a", 0.0946, 0.6168, 0.5599], ["O", "2a", 0.1692, 0.3045, 0.4721], ["O", "2a", 0.1678, 0.6741, 0.3014], ["O", "2a", 0.3163, 0.3812, 0.7555], ["O", "2a", 0.3534, 0.9189, 0.5367], ["O", "2a", 0.3589, 0.0582, 0.7683], ["O", "2a", 0.5, 0.4494, 0.9728], ["S", "2a", 0.0949, 0.6836, 0.9341]], "relaxed_in": "r²SCAN+rVV10", "starting_structure": "a measured one from the Crystallography Open Database"}, "values": {"refractive_index_at_long_wavelengths": 1.66, "electronic_permittivity": 2.74, "refractive_index_at_589_nm": 1.68, "refractive_index_at_589_nm_by_polarisation": {"at 28° from a": 1.65, "along b": 1.67, "at 41° from c": 1.71}, "birefringence_at_long_wavelengths": 0.05, "birefringence_at_589_nm": 0.056, "abbe_number": 40, "onset_of_direct_absorption_at_1_per_μm_eV": 3.49, "onset_above_band_gap_eV": 0.09, "onset_of_direct_absorption_at_10_per_μm_eV": 4.89, "direct_absorption_at_589_nm_per_μm": 0, "efficiency_of_an_ideal_solar_cell_0.5_μm_thick_by_direct_absorption_percent": 1.1}, "ground_state": {"method": "r²SCAN+rVV10", "program": "dft", "energy_above_hull_meV_per_atom": 146, "magnetic_order": "antiferromagnetic"}, "notes_on_the_results": {"notes": ["Every transition is moved up by 1.77 eV, which makes the least direct gap 3.40 eV, as in HSE06. That is also its band gap.", "The transition across r²SCAN+rVV10's least direct gap is forbidden or nearly so: its Kane energy 2|p|²/m is under 0.01 eV. No transition at that point up to 3.0 eV higher has a mean Kane energy of 1 eV.", "Some polarisation reaches 1 per μm at 3.45 eV, and at 3.65 eV all of them do, a spread of 0.19 eV. The first polarisation lies at 23° from a and the last along a, 22° apart. In between, the strongest absorption falls back to 0.67 per μm, at 3.60 eV.", "Up to 10 eV, the mean ε₂, smoothed, has peaks of 0.24 at 3.8 eV, 0.54 at 5.0 eV, 0.85 at 5.9 eV and 2.2 at 9.2 eV.", "The shift exceeds the gap that it corrects, so the strength of the absorption near the edge is uncertain. Where that absorption is strong, the index is uncertain too, even at long wavelengths. In a magnet one shift for all transitions is crude, and those within an ion's own shell, which colour many such crystals, are missing. Local fields would lower the index and the absorption most for light polarised perpendicular to its chains."]}, "run_times": {"this_property": ["HSE06 single point with band energies (104 atoms, 8 k-points, bands at 4 k-points, spin-polarised): 3.4 min on 32 vCPUs (AMD EPYC).", "r²SCAN+rVV10 single point with independent-particle optics, 2 runs (104 atoms, 48 k-points, spin-polarised): 3.9 min (1 k-point for the optics, 131 empty bands) and 97 min (236 empty bands) on 16 vCPUs (AMD EPYC).", "Together these used 29 vCPU-hours."]}}